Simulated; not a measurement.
{"property": "core-level binding energies and their shifts (XPS)", "surface": "bare Cu(100)", "species": "PH3 (phosphine), adsorbed whole. Its P is bonded to 1 Cu of the surface.", "structure_from": "r²SCAN+rVV10 in our DFT code relaxed it, after a search with a learned potential. It's the lowest structure found in which the adsorbate stays whole, and its reactions, which may lead lower, weren't searched for. In that functional it lies at -1.05 eV from the clean slab and the free adsorbate.", "series": ["Core levels after adsorption of the hydrides of Si, P, S and Cl on bare Cu(100), changing the element", "Core levels after adsorption of the hydrides of group 15 on bare Cu(100), changing the element", "Core levels after adsorption of PH3 on bare Cu, changing the face"], "slab": "The slab was cut from the bulk crystal, with 4 atomic layers. The lowest 2 are held at the bulk's places. Here its cell has 64 Cu, P and 3 H in all, on 1.01 nm², which makes 0.99 of the added species per nm².", "definition": "A binding energy is the energy that takes one electron out of that atom's core shell, with the other electrons relaxed and the nuclei held, as in the main line of an X-ray photoelectron spectrum (XPS). It counts from the Fermi level. For a shift from a gas, the clean face's work function is added. A shift is this line less the other, so that a positive one is a higher binding energy. Its initial-state part is the change in the depth of the shell's Kohn–Sham level without a hole, and its final-state part is the rest, which is negative where the hole is better screened. Satellites, multiplets and vibrations are left out.", "method": "Plane-wave PAW DFT in VASP 6.6.1, in r²SCAN, RPBE and PBEsol, all on that one structure, with a cutoff of 450 eV, real-space projectors, Gaussian smearing of 0.15 eV, a shifted 4×4 mesh, and the Coulomb kernel cut off across the vacuum. The PAW files are Cu, P_GW and H. Each energy is the difference of two self-consistent total energies, with and without the hole (ΔSCF). The hole is spherical and has no spin, and the rest of the core is frozen. The runs have no spin. The electron goes to the Fermi level. Our own classical correction, for a charge and its mirror image with the calculated dipole, takes out the repulsion of the hole's periodic images. Charges are Bader's, from critic2, and count the hole's own. They're only a rough guide to a shift, since a hole makes its atom's basin swell, and the border between two atoms of one element moves easily. So a species' gain of Bader electrons overstates what the hole draws from the slab, most of all where its atom is bonded to the surface. A bond here is a distance within about 0.4 Å of the sum of two covalent radii.", "scale": "The calculation gives only differences, so each functional is made to match one measured line of each element, which no shift depends on: P 2p3/2 at 137.04 eV in PH3 gas (our estimate from the 136.87 eV of Perry et al., 1974, on a later calibration); Cu 2p3/2 at 932.7 eV from the Fermi level in copper (as given by the X-Ray Data Booklet).", "known_errors": "Our lab check was on faces of metals, clean and with atoms or small molecules. r²SCAN missed 19 measured shifts of the substrate's own top atoms by 0.07 eV on average, or 20% of their mean size (RPBE by 0.06 eV and PBEsol by 0.06 eV), and by 0.1 at most, and had the right sign in 15 of the 15 of 0.2 eV or more. It missed 34 binding energies by 0.20 eV on average, or 0.05% (RPBE by 0.26 eV and PBEsol by 0.27 eV), and by 0.7 at most. In a change of those from one species or surface to another it missed by 0.29 eV, or 23% of the changes' mean size. That met our own marks. It had no case like this one, with such a species on this sort of substrate, so these values' errors may be larger. On the molecules by which we chose the PAW files, r²SCAN's shifts differed on average from those of all-electron PySCF, whose whole core relaxes, by 0.25 eV for P (7%; 6 molecules; 0.10 eV in the final-state part alone) and 0.09 eV for Cu (16%; 3 molecules; 0.10 eV in the final-state part alone). In tests on Al, Cu or Ru, a line moved by 0.02 eV on average and 0.07 at most with the holes twice as far apart, at the same coverage (6 holes, in PBEsol); by 0.01 eV on average and 0.02 at most with a finer k-mesh (6 holes, in PBEsol); by 0.04 eV on average and 0.14 at most with a cutoff of 600 eV and exact projectors (6 holes, in r²SCAN). At the top of a tall species the holes' distance moved one by 0.11 eV. No thicker slab of a metal was tested. No shift of a surface species from a free molecule was checked against measurements, and such a one also has the error of the face's vacuum level. The lines are for this coverage, and include the field of the species in the other cells. In three PBEsol tests outside metals, a quarter of the coverage moved a line by 0.14 to 0.37 eV, or 14 to 27% of the species' change to the vacuum level. A line also depends on its structure: bonds 0.02 Å shorter moved one molecule's Hf 4f by 0.22 eV.", "substrate": {"about": "Its own lines are of a hole in a supercell of 64 atoms of the bulk crystal, at the slab's calculated lattice. The scales' crystals have lattices of their own, so even a pure metal's line can differ a little from the one that sets its scale.", "binding_energy_eV": {"Cu 2p3/2": {"r²SCAN": 932.8, "RPBE": 932.81, "PBEsol": 932.81}}, "clean_face's_work_function_eV": {"r²SCAN": 4.59, "RPBE": 4.37, "PBEsol": 4.68}, "work_function_with_the_species_in_r²SCAN_eV": 3.93}, "lines": [{"line": "P 2p3/2", "atom": "P1", "which_is": "P in PH3, bonded to 3 H, and to Cu of the surface", "atoms_like_it_with_itself": 1, "bond_lengths_ang": {"H": [1.41, 1.41, 1.41], "surface Cu": [2.22]}, "height_over_the_clean_face's_outermost_heavy_atom_ang": 2.3, "binding_energy_eV": {"r²SCAN": 131.1, "RPBE": 131.05, "PBEsol": 130.98}, "shifts": [{"from": "free PH3's P bonded to 3 H", "eV": {"r²SCAN": -1.35, "RPBE": -1.61, "PBEsol": -1.38}, "initial-state_part_in_r²SCAN_eV": 1.79, "final-state_part_in_r²SCAN_eV": -3.14}], "in_r²SCAN": {"bader_charge_without_and_with_the_hole_e": [1.51, 0.25], "species'_gain_of_bader_electrons_with_the_hole": 0.7, "correction_for_the_hole's_images_already_included_eV": -0.02}}, {"line": "Cu 2p3/2", "atom": "Cu2", "which_is": "surface Cu bonded to 8 Cu, and to P of the species", "atoms_like_it_with_itself": 1, "bond_lengths_ang": {"Cu": "2.54 to 2.55", "species P": [2.22]}, "height_over_the_clean_face's_outermost_heavy_atom_ang": 0.1, "binding_energy_eV": {"r²SCAN": 933.04, "RPBE": 933.04, "PBEsol": 933.03}, "shifts": [{"from": "the substrate's own line", "eV": {"r²SCAN": 0.24, "RPBE": 0.23, "PBEsol": 0.22}, "initial-state_part_in_r²SCAN_eV": 0.26, "final-state_part_in_r²SCAN_eV": -0.02}], "in_r²SCAN": {"bader_charge_without_and_with_the_hole_e": [0.04, 0.53], "correction_for_the_hole's_images_already_included_eV": 0.0}}], "agreement_of_the_functionals": {"shifts_whose_sign_they_agree_on": 2, "shifts_whose_sign_they_disagree_on": 0, "their_mean_span": "0.14 eV, or 18% of the shifts' mean size"}, "clean_face's_top_atoms'_binding_energies_in_r²SCAN_eV": ["Cu bonded to 8 Cu, 0.0 Å deep: 932.43", "Cu bonded to 12 Cu, 1.7 Å deep: 932.76"], "structure": {"about": "In Å, with z along the outward normal. The atoms with lines are numbered, and the rest of the species and the slab's nearest atoms follow.", "cell_ang": [[10.07, 0.0, 0.0], [0.0, 10.07, 0.0], [0.0, 0.0, 19.0]], "atoms": ["P1 0.00 0.00 0.00", "Cu2 0.00 0.03 -2.22", "H -1.11 0.52 0.71", "H 0.10 -1.24 0.68", "H 1.01 0.68 0.71", "Cu 0.00 -2.51 -2.34", "Cu -1.25 -1.21 -4.06", "Cu -1.25 1.28 -4.06", "Cu 1.25 -1.21 -4.06", "Cu 1.24 1.28 -4.06", "Cu 0.00 2.58 -2.34", "Cu 2.54 0.03 -2.34", "Cu -2.54 0.03 -2.34", "Cu 2.52 -2.49 -2.35", "Cu -2.52 -2.49 -2.35", "Cu 2.52 2.55 -2.35", "Cu -2.52 2.55 -2.35"]}, "run_times": ["the ground state of a slab in VASP, in PBEsol and then RPBE and then r²SCAN (68 atoms): 1,740 s on 16 vCPUs (AMD EPYC).", "a core hole of a slab in VASP, in PBEsol and then RPBE and then r²SCAN, 2 runs (68 atoms): 952 to 1,740 s each on 16 vCPUs (AMD EPYC)."]}